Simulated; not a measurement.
{"formula": "MgHg3S4", "space_group": "P-43m", "property": "point defect", "of": {"defect": "La on Hg's site"}, "method": {"name": "r²SCAN+rVV10 supercell at one k-point, searched from several starting structures in PBEsol, corrected for its size, and set against HSE06's band edges", "program": "VASP 6.6.1, with our DFT code for the band edges and the permittivity, and pydefect 0.10.1 for the correction"}, "notes": ["Charges from +1 to −1 were calculated, in a supercell of 48 atoms whose images lie 10.1 Å apart. There, at one mean-value k-point, away from Γ, VASP relaxed eleven defect structures with PBEsol, and then, with r²SCAN+rVV10, the best at each charge that the defect held. A relaxation stops, often at its first step in the second functional, once it is predicted to gain under 4 meV more in the first or 8 meV in the second, and that gain is counted. One that runs out of steps may have up to 50 meV left. The size correction (after Kumagai and Oba) uses a static permittivity of 16.6.", "Only the nearest neighbours are listed, so longer bonds may be left out.", "The remaining notes are on the crystal's structure and ground state.", "Without spin–orbit coupling, a narrow gap in r²SCAN+rVV10 of a compound of Sb, Te, Hg or Tl can be too wide as well as too narrow."], "caution": "Some of these results are doubtful; see the notes after them.", "values": {"host_band_gap_eV": 1.37, "stable_charges": [1, 0], "transition_levels": [{"charges": "+1/0", "above_valence_band_eV": 1.36, "below_conduction_band_eV": 0.01, "kind": "shallow donor"}], "formation_energy_with_fermi_level_at_valence_band_top_eV": {"+1": 0.1, "0": 1.46}, "formation_energy_with_fermi_level_in_mid_gap_eV": 0.78, "growth_for_these_energies": {"favours_the_defect": "most", "chemical_potentials_from_elements_at_0_K_eV": {"La": -5.62, "Hg": 0.0}, "in_equilibrium_with": ["the phases into which the crystal would decompose, in its place", "elemental Hg", "solid HgS from the Materials Project", "solid La₂S₃ from the Materials Project"]}}, "structure": {"cell": {"a": 5.83}, "sites": [["Mg", "1a", 0, 0, 0], ["Hg", "3c", 0, 0.5, 0.5], ["S", "4e", 0.2422, 0.2422, 0.2422]], "relaxed_in": "r²SCAN+rVV10", "starting_structure": "a calculated one from the Alexandria database"}, "ground_state": {"method": "r²SCAN+rVV10", "program": "our DFT code", "energy_above_hull_meV_per_atom": 54, "magnetic_order": "none"}, "notes_on_the_results": {"notes": ["Aligned by the mean electrostatic potential, HSE06's valence-band top lies 0.35 eV below r²SCAN+rVV10's, and its conduction-band bottom 0.26 eV above r²SCAN+rVV10's, whose gap is 0.76 eV with the supercell's settings. These values leave out spin–orbit coupling, which narrows the ground state's gap by 0.03 eV. Unless it is said below, a deep level stays put while those edges move, so its depth changes by that edge's shift.", "The level (+1/0) is shallow: no deeper state of its electron was found by a search that began in PBEsol, and a hydrogen-like model with a calculated band mass of 0.12 free-electron masses binds it by under 0.01 eV.", "At a charge of +1, it has 4 S at 2.74 Å, where Hg had 4 S at 2.55 Å.", "These energies put the crystal 54 meV per atom above its competing phases of other formulas, so it is taken as level with them, which narrows the chemical potentials' range or fixes them.", "Where La has a partly filled d or f shell, its levels are less sure, since r²SCAN misplaces such a shell. At a charge of −1 the extra electrons spread widely from each of the search's usual starting structures that settled in PBEsol, whose conduction band lies too low. So four distorted starting structures were relaxed again at a k-point where that band lies 0.31 eV higher. The lowest structure that kept those electrons localised was relaxed in r²SCAN+rVV10 at the usual k-point, and kept them there too.", "With the Fermi level at the valence-band top, the formation energy is 4.35 eV at a charge of −1. By these runs that charge is never stable, and in a larger cell the defect may not keep it.", "No growth is in equilibrium with so unstable a crystal. Its own atoms' chemical potentials are on average 0.05 eV higher than those that are used, and one element's may be many times that, which would shift the formation energies, but not the levels."], "on_the_method": {"known_error": "Twenty donors' levels were 0.15 eV from measured ones on average, but the seven deeper than 0.1 eV were 0.4 off and the worst 1.4; formation energies were 0.5 eV off for Schottky and Frenkel pairs, nearly all in halides, and a like calculation of neutral oxygen vacancies was 0.8 eV off."}}, "run_times": {"this_property": ["Our DFT code, r²SCAN single point, 2 runs (8 atoms): 7 s (54 k-points) and 13 s (256 k-points) on 4 vCPUs (Intel Xeon).", "Our DFT code, r²SCAN single point with band energies, 2 runs (8 atoms, 108 k-points): 5 s (bands at 3 k-points) and 9 s (bands at 51 k-points) on 4 vCPUs.", "Our DFT code, HSE06 single point (8 atoms, 5×5×5 k-mesh): 22 s on 16 vCPUs (AMD EPYC).", "Our DFT code, r²SCAN single point with band energies (8 atoms, 5×5×5 k-mesh, bands at 4 k-points): 6 s on 4 vCPUs (AMD EPYC).", "Our DFT code, r²SCAN DFPT Γ-point phonons, permittivity and Born charges with their ground state (8 atoms, 108 k-points, 9×9×9 k-mesh for the density and further k-points of its own for the field's response): 50 s on 16 vCPUs (AMD EPYC).", "pydefect, finite-size charge corrections, 14 runs: 1 to 3 s each on 4 vCPUs, summing to 31 s.", "Its runs, timed or not, include those on the perfect crystal, and any on an element, but not those behind its hull of competing phases."]}}